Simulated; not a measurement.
{"formula": "Cs2IrOCl5", "space_group": "Cmcm", "property": "electric field gradients and quadrupole couplings", "method": {"name": "r²SCAN+rVV10", "program": "dft", "known_error": "These runs use the DFT code's usual PAW data, as the ground state did."}, "notes": ["The gradients are for atoms at rest. Vzz is the tensor's principal value of largest size. A coupling is the size of eQVzz/h, for the isotope's tabulated quadrupole moment Q (Stone, IAEA, INDC(NDS)-0833, 2021). A site's number counts its element's sites in the structure's order.", "Spin–orbit coupling is left out, which can move the gradients at and beside Ir. In our tests it moved some heavy elements' by next to nothing, and Bi's in Bi₂Se₃ by over half.", "The gradients are those of the magnetic state, whose order, uneven filling of the orbitals or slight distortion can give a site a gradient or an asymmetry that the structure's symmetry forbids. Where it makes a site's atoms differ, the largest is given. An NQR line leaves out the hyperfine field of that order, which would split it.", "The gradient at Ir depends on how its open d shell is filled, which spin–orbit coupling, left out here, can change. In our tests on four salts of Fe with nearly degenerate d orbitals, the splittings were mostly 1.6 to 3 times too large.", "The remaining notes are on the crystal's structure and ground state.", "Without a U, the gap in r²SCAN+rVV10 of a compound with moments on an open d shell can be several times too narrow.", "The magnetic orders were compared without spin–orbit coupling, which is strong on Ir, and can change which is lowest.", "r²SCAN+rVV10 can choose the wrong magnetic order, or give one to a crystal that really has none."], "caution": "Some of these results are doubtful; see the notes after them.", "values": {"sites": {"Cs1": {"Vzz_1e21_V_per_m2": -2.85, "asymmetry": 0.88, "isotope": "133Cs", "quadrupole_coupling_size_MHz": 0.236, "highest_NQR_line_MHz": 0.046}, "Cs2": {"Vzz_1e21_V_per_m2": 1.39, "asymmetry": 0.96, "isotope": "133Cs", "quadrupole_coupling_size_MHz": 0.116, "highest_NQR_line_MHz": 0.022}, "Ir": {"Vzz_1e21_V_per_m2": 1.51, "asymmetry": 0.47, "Vzz_axis": "along a", "isotope": "191Ir", "quadrupole_coupling_size_MHz": 29.8, "highest_NQR_line_MHz": 15.4}, "O": {"Vzz_1e21_V_per_m2": 1.03, "asymmetry": 0.39, "isotope": "17O", "quadrupole_coupling_size_MHz": 0.64, "highest_NQR_line_MHz": 0.187}, "Cl1": {"Vzz_1e21_V_per_m2": 14.8, "asymmetry": 0.07, "isotope": "35Cl", "quadrupole_coupling_size_MHz": 29.3, "highest_NQR_line_MHz": 14.6}, "Cl2": {"Vzz_1e21_V_per_m2": 23.9, "asymmetry": 0.06, "isotope": "35Cl", "quadrupole_coupling_size_MHz": 47.1, "highest_NQR_line_MHz": 23.6}}}, "structure": {"cell": {"a": 7.086, "b": 16.304, "c": 8.526}, "sites": [["Cs", "4c", 0, 0.0316, 0.25], ["Cs", "4c", 0, 0.7255, 0.25], ["Ir", "4c", 0, 0.3896, 0.25], ["O", "4c", 0, 0.4987, 0.25], ["Cl", "4c", 0, 0.2419, 0.25], ["Cl", "16h", 0.2351, 0.3832, 0.0554]], "relaxed_in": "r²SCAN+rVV10", "starting_structure": "a calculated one from the Materials Project"}, "ground_state": {"method": "r²SCAN+rVV10", "program": "dft", "energy_above_hull_meV_per_atom": 34, "magnetic_order": "antiferromagnetic"}, "notes_on_the_results": {"notes": ["By Löwdin's projections in the DFT code, Ir's d orbitals hold 7.17 electrons, and dxy + dx²−y² − (dxz + dyz)/2 − dz² is −0.20, with z along the axis of Vzz. These counts move charge from anions to cations, so they compare only between sites with like neighbours, and to about 0.03 electron. A positive imbalance makes Vzz more positive, but uneven p orbitals, which aren't counted, often outweigh it.", "The gradient at Ir is less sure than the known error says.", "Where the asymmetry is near 1, Vzz's sign and axis say little.", "The remaining notes are on the crystal's structure and ground state.", "By the formula's charges, its Ir has four 5d electrons, and in an octahedron spin–orbit coupling usually leaves such an ion with no moment (J = 0). So the real crystal may well have no moments on Ir, and no order of them. In our tests K₂OsBr₆ and Ba₂YIrO₆ kept their moments even with the coupling, though both are really non-magnetic (Warzanowski et al., doi:10.1103/PhysRevB.108.125120, 2023; and Hammerath et al., arXiv:1707.06027, 2017).", "We don't give the band gap with spin–orbit coupling, which is in doubt."]}, "run_times": {"this_property": ["r²SCAN+rVV10 single point with electric field gradients (36 atoms, 72 k-points, spin-polarised): 1.7 min on 16 vCPUs (Intel Xeon).", "r²SCAN+rVV10 single point (36 atoms, 72 k-points, spin-polarised): 2.6 min on 16 vCPUs (AMD EPYC).", "Together these used 69 vCPU-minutes."]}}